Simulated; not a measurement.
{"formula": "Rb2GeF6", "space_group": "Fm-3m", "property": "phonon spectrum", "method": {"name": "harmonic phonons by finite displacements in r²SCAN", "program": "The DFT code for the forces and phonopy 4.13 for the interpolation, with our own scripts for the force constants and sums", "known_error": "In our tests of r²SCAN on insulators without moments, the highest optical frequency at Γ, without any longitudinal shift, was typically 1.3% from the measured one (91 crystals) and the entropy at 298 K 1.2% (62), with nine in ten within about 6 and 4%, but one soft polar mode was 30% too low."}, "notes": ["The force constants are from frozen waves at 8 distinct wavevectors, on a superlattice that is at least 24 Å across.", "The LO–TO splitting is from Born charges and ε∞ found by perturbation theory with r²SCAN.", "The optical frequencies at Γ are without the shift of the longitudinal modes.", "The sums over the modes are given whether or not the crystal survives to each temperature, and leave out anharmonicity and thermal expansion.", "An instability between the calculated wavevectors could be missed, as could a weak one to a uniform strain.", "The Debye temperature is that of a Debye spectrum with the same mean frequency, and can lie far from the usual one, which rests on the sound waves.", "The dispersion's lines are in the reciprocal axes of the conventional cell, and run from Γ up to the wave that doubles the primitive cell. At ζ = 0 the longitudinal modes have their shift for that direction.", "The remaining notes are on the crystal's structure and ground state.", "The gap of a halide in r²SCAN is typically 25 to 35% too narrow, by our tests."], "structure": {"cell": {"a": 8.508}, "sites": [["Rb", "8c", 0.25, 0.25, 0.25], ["Ge", "4a", 0, 0, 0], ["F", "24e", 0.2122, 0, 0]], "relaxed_in": "r²SCAN", "starting_structure": "a calculated one from the Materials Project"}, "values": {"has_imaginary_modes": false, "highest_frequency_cm-1": 632, "optical_frequencies_at_gamma_cm-1": [73, 73, 73, 82, 82, 82, 96, 96, 96, 214, 214, 214, 322, 322, 322, 336, 336, 336, 475, 475, 595, 595, 595, 603], "highest_longitudinal_frequency_at_gamma_cm-1": 632, "frequencies_at_zone_boundary_cm-1": {"L": [37, 37, 70, 70, 78, 80, 88, 88, 89, 95, 96, 96, 212, 218, 218, 320, 320, 332, 338, 338, 364, 482, 482, 590, 590, 603, 630], "X": [55, 55, 61, 61, 66, 76, 89, 90, 90, 97, 97, 105, 216, 216, 218, 319, 319, 333, 341, 341, 367, 474, 502, 596, 596, 603, 609]}, "dispersion_cm-1": {"(ζ, 0, 0)": {"ζ = 0": [0, 0, 0, 73, 73, 73, 82, 82, 82, 96, 96, 131, 214, 214, 214, 322, 322, 322, 336, 336, 369, 475, 475, 595, 595, 603, 632], "ζ = 1/2": [30, 30, 54, 74, 75, 75, 75, 83, 83, 97, 97, 123, 215, 215, 216, 320, 320, 327, 339, 339, 368, 475, 487, 595, 595, 603, 622], "ζ = 1": [55, 55, 61, 61, 66, 76, 89, 90, 90, 97, 97, 105, 216, 216, 218, 319, 319, 333, 341, 341, 367, 474, 502, 596, 596, 603, 609]}, "(ζ, ζ, 0)": {"ζ = 0": [0, 0, 0, 73, 73, 73, 82, 82, 82, 96, 96, 131, 214, 214, 214, 322, 322, 322, 336, 336, 369, 475, 475, 595, 595, 603, 632], "ζ = 1/2": [38, 46, 68, 68, 71, 79, 82, 85, 86, 92, 98, 110, 214, 216, 218, 321, 323, 323, 338, 349, 362, 482, 483, 590, 598, 603, 621], "ζ = 1": [55, 55, 61, 61, 66, 76, 89, 90, 90, 97, 97, 105, 216, 216, 218, 319, 319, 333, 341, 341, 367, 474, 502, 596, 596, 603, 609]}, "(ζ, ζ, ζ)": {"ζ = 0": [0, 0, 0, 73, 73, 73, 82, 82, 82, 96, 96, 131, 214, 214, 214, 322, 322, 322, 336, 336, 369, 475, 475, 595, 595, 603, 632], "ζ = 1/4": [24, 24, 49, 74, 74, 75, 81, 82, 82, 96, 96, 121, 213, 216, 216, 321, 321, 327, 337, 337, 367, 479, 479, 592, 592, 603, 631], "ζ = 1/2": [37, 37, 70, 70, 78, 80, 88, 88, 89, 95, 96, 96, 212, 218, 218, 320, 320, 332, 338, 338, 364, 482, 482, 590, 590, 603, 630]}}, "density_of_states": {"bin_width_cm-1": 40, "percent_of_modes": [3, 20, 21, 1, 0, 11, 0, 2, 17, 3, 0, 3, 4, 0, 7, 8]}, "mean_frequency_cm-1": 258, "mean_frequency_by_element_cm-1": {"Rb": 78, "Ge": 309, "F": 309}, "debye_temperature_of_the_mean_frequency_K": 495, "widest_gap_cm-1": 105, "branch_groups": [{"branches": 12, "range_cm-1": [0, 131], "kinetic_energy_percent": {"Rb": 50, "F": 40, "Ge": 10}}, {"branches": 3, "range_cm-1": [212, 218], "kinetic_energy_percent": {"F": 100}}, {"branches": 6, "range_cm-1": [319, 369], "kinetic_energy_percent": {"F": 86, "Ge": 14}}, {"branches": 2, "range_cm-1": [474, 502], "kinetic_energy_percent": {"F": 100}}, {"branches": 4, "range_cm-1": [590, 632], "kinetic_energy_percent": {"F": 77, "Ge": 23}}], "zero_point_energy_meV_per_atom": 48.0, "vibrational_free_energy_meV_per_atom": {"50 K": 47, "100 K": 43, "200 K": 24, "298 K": -3, "600 K": -125, "1000 K": -344}, "vibrational_entropy_J_per_K_mol_atoms": {"50 K": 5.0, "100 K": 11.9, "200 K": 22.5, "298 K": 30.4, "600 K": 46.2, "1000 K": 58.6}, "isochoric_heat_capacity_J_per_K_mol_atoms": {"50 K": 7.7, "100 K": 12.5, "200 K": 18.2, "298 K": 21.1, "600 K": 23.8, "1000 K": 24.5}, "isochoric_specific_heat_at_298_K_J_per_g_K": 0.53, "mean_on_site_force_constant_N_per_m": {"Rb": 34, "Ge": 623, "F": 145}, "rms_displacement_along_one_axis_at_298_K_Å": {"Rb": 0.152, "Ge": 0.132, "F": 0.17}, "rms_displacement_along_one_axis_at_0_K_Å": {"Rb": 0.054, "Ge": 0.044, "F": 0.072}}, "ground_state": {"method": "r²SCAN", "program": "dft", "energy_above_hull_meV_per_atom": 0, "magnetic_order": "none"}, "notes_on_the_results": {"notes": ["The zone's boundary is listed only where a wave doubles the cell. The softest mode there has 43% of its kinetic energy on Rb, 33% on F and 24% on Ge, and moves the atoms mostly across the wavevector."]}, "run_times": {"this_property": ["r²SCAN single point, 12 runs: from 8 s (9 atoms, 4×4×4 k-mesh) to 36 s (18 atoms, 32 k-points) on 4 vCPUs (Intel Xeon), summing to 5.0 min.", "r²SCAN single point, 24 runs (36 atoms, 16 k-points): 7 to 27 s each on 16 vCPUs, summing to 6.5 min.", "r²SCAN DFPT permittivity and Born charges with their ground state (9 atoms, 4×4×4 k-mesh, further k-points of its own for the field's response): 19 s on 4 vCPUs (Intel Xeon).", "phonopy, phonon spectrum and thermal properties from given force constants (9 atoms): 2 s on 4 vCPUs (Intel Xeon).", "phonopy, phonon density of states from given force constants (9 atoms): 3 s on 4 vCPUs (Intel Xeon).", "phonopy, phonon dispersion from given force constants (9 atoms): 2 s on 4 vCPUs (Intel Xeon).", "Together these used 2.1 vCPU-hours."]}}